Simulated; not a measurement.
{"formula": "C4H6O3", "space_group": "P2_1/c", "property": "Bader charges", "method": {"name": "r²SCAN+rVV10, with Bader's analysis of the density", "program": "our DFT code", "known_error": "In our tests on over 100 crystals, our DFT code's and VASP's mean charges of an element differed by 0.01 e in the median, and by about 0.3 e at most, in perchlorates, where our DFT code's match a calculation with all the electrons."}, "notes": ["Sites are numbered by element in the order of the structure's list, and are given only where an element's atoms differ by 0.05 e or more.", "A Bader charge is not an oxidation state: in a salt it's usually smaller, and in an alloy it also counts how the atoms share the space.", "Our own script averages the atoms' charges, and gives any maximum of the density on a bond between two like atoms of a non-metal or metalloid to those atoms.", "The remaining notes are on the crystal's structure and ground state.", "In a crystal of molecules, the gap in r²SCAN+rVV10 was typically 35 to 45% narrower than by G₀W₀ in our tests."], "caution": "The crystal's structure or ground state is in some doubt; see the notes after the results.", "structure": {"cell": {"a": 5.952, "b": 11.22, "c": 7.704, "beta": 126.14}, "sites": [["C", "4e", 0.0758, 0.2123, 0.3257], ["C", "4e", 0.1178, 0.0938, 0.2585], ["C", "4e", 0.2312, 0.7367, 0.3094], ["C", "4e", 0.291, 0.5274, 0.2664], ["H", "4e", 0.0574, 0.0952, 0.0942], ["H", "4e", 0.1625, 0.2101, 0.4962], ["H", "4e", 0.1819, 0.2176, 0.8015], ["H", "4e", 0.2873, 0.6838, 0.7621], ["H", "4e", 0.3297, 0.0608, 0.3643], ["H", "4e", 0.3203, 0.7424, 0.4801], ["O", "4e", 0.0511, 0.5022, 0.2349], ["O", "4e", 0.3741, 0.6397, 0.2852], ["O", "4e", 0.432, 0.0532, 0.7724]], "relaxed_in": "r²SCAN+rVV10", "starting_structure": "a measured one from the Crystallography Open Database"}, "values": {"mean_charges_e": {"C": 0.79, "H": 0.07, "O": -1.19}, "charges_of_unlike_sites_e": {"C1": 0.01, "C2": 0.41, "C3": 0.4, "C4": 2.33, "O1": -1.15, "O2": -1.15, "O3": -1.26}, "mean_basin_volumes_Å3": {"C": 6.6, "H": 5.7, "O": 14.4}}, "ground_state": {"method": "r²SCAN+rVV10", "program": "our DFT code", "energy_above_hull_meV_per_atom": 209, "magnetic_order": "none"}, "notes_on_the_results": {"notes": ["The remaining notes are on the crystal's structure and ground state.", "Its volume ends 8% smaller than in the measured structure from which it began. The calculation leaves out thermal and zero-point expansion.", "Learned potentials relaxed some other structures of this formula and put them higher, and DFT didn't calculate them, so one may still be lower."]}, "run_times": {"this_property": ["Our DFT code, r²SCAN+rVV10 single point with Bader charges (52 atoms, 108 k-points): 39 s on 16 vCPUs (Intel Xeon)."]}}